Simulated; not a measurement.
{"formula": "Eu3FeO6", "space_group": "Cmc2_1", "property": "relaxed structure and formation energy", "method": {"name": "r²SCAN+U (U = 2.5 eV on Fe)", "program": "dft", "known_error": "On oxides and halides with a U in our tests, it missed measured formation enthalpies by 0.03 eV per atom and volumes by 1% on average. Its competing phases and elements may have used any of our builds. Put on one zero, their energies agreed within 0.13 meV per atom in nine of ten, but about one magnetic run in fifty ended in another state."}, "notes": ["A learned potential took the relaxation's first steps, and DFT finished it. No distortion of lower symmetry was looked for, except any that an order of spins or orbitals brings, so the crystal may be unstable against one.", "The hull is built from a list of measured and predicted phases of these elements, in the same method. Most of those were relaxed by a learned potential and then loosely by DFT, which in a few left the potential's cell as it was.", "The energies of the metals with a U, and of O₂, F₂ and Cl₂, each have a shift that is fitted to measured formation enthalpies.", "A label such as Eu1 counts that element's sites, in the structure's order.", "The formation energy is relative to distorted bcc Eu (antiferromagnetic in r²SCAN), Fe's fitted energy and O₂'s fitted energy.", "Our list of phases has no other structure of this formula, so none was compared.", "r²SCAN puts Eu's filled 4f levels too high, which narrows the gap of a compound of divalent Eu or closes it, and its volume can be 5% too small. It also binds trivalent Eu too weakly, by about 0.6 eV for each Eu atom beyond its usual error, in our test against measurement.", "Beside the open 4f shell of trivalent Ce, Eu or Yb, the gap in r²SCAN+U usually opens at the 4f levels, and was 4 to 8 times too narrow in our tests on five oxides.", "r²SCAN+U can choose the wrong magnetic order, or give one to a crystal that really has none."], "caution": "Some of these results are doubtful; see the notes after them.", "values": {"formation_energy_eV_per_atom": -2.866, "energy_above_hull_meV_per_atom": 2, "band_gap_eV": 0.3, "gap_is_direct": true, "least_direct_gap_eV": 0.3, "density_g_per_cm3": 7.14, "volume_Å3_per_atom": 14.14, "magnetic_order": "ferrimagnetic", "kind_of_order_is_decided_in_this_method": true, "net_moment_μB_per_formula_unit": 13.0, "dimensions_of_bonding": 3, "is_polar": true, "nearest_neighbours_Å": {"Fe–O": 1.88, "Eu–O": 2.24}, "neighbours": {"Eu1": "7 O at 2.32 to 2.45 Å", "Eu2": "7 O at 2.24 to 2.62 Å", "Fe": "4 O (1 at 1.88, 1 at 1.89 and 2 at 1.90 Å) [FeO₄ tetrahedron, angles 95 to 123°]", "O1 and O3": "1 Fe at 1.88 to 1.90 Å and 3 Eu at 2.34 to 2.45 Å", "O2": "1 Fe at 1.89 Å and 4 Eu (2 at 2.57 and 2 at 2.62 Å)", "O4": "4 Eu at 2.24 to 2.36 Å"}, "shortest_distances_of_other_pairs_Å": {"Eu–Fe": 3.24, "Eu–Eu": 3.48}, "lowest_mixture_of_other_formulas": [{"formula": "Eu2O3", "space_group": "Ia-3", "share_of_atoms": 0.6, "formation_energy_eV_per_atom": -3.226}, {"formula": "Eu3Fe5O12", "space_group": "Ia-3d", "share_of_atoms": 0.4, "formation_energy_eV_per_atom": -2.333, "structure_is_from": "the Materials Project"}], "energy_above_that_mixture_meV_per_atom": 2}, "structure": {"cell": {"a": 9.02, "b": 11.369, "c": 5.515}, "sites": [["Eu", "4a", 0, 0.1056, 0], ["Eu", "8b", 0.1928, 0.3937, 0.0394], ["Fe", "4a", 0, 0.3083, 0.5761], ["O", "4a", 0, 0.2851, 0.2377], ["O", "4a", 0, 0.4588, 0.7232], ["O", "8b", 0.155, 0.2363, 0.7551], ["O", "8b", 0.1602, 0.0155, 0.2713]], "relaxed_in": "r²SCAN+U (U = 2.5 eV on Fe)", "before_relaxation": {"source": "a calculated one from the Materials Project", "space_group": "Cmc2_1", "cell": {"a": 9.211, "b": 11.563, "c": 5.59}, "sites": [["Eu", "4a", 0, 0.1049, 0], ["Eu", "8b", 0.193, 0.3926, 0.039], ["Fe", "4a", 0, 0.3082, 0.5755], ["O", "4a", 0, 0.2872, 0.2413], ["O", "4a", 0, 0.4556, 0.7169], ["O", "8b", 0.1534, 0.2372, 0.7489], ["O", "8b", 0.1601, 0.0146, 0.2722]]}}, "notes_on_the_results": {"notes": ["Through its 7 O, Eu1 shares edges with 8 Eu and 1 Fe, and corners with 2 Eu and 1 Fe. Through its 7 O, Eu2 shares a face with 1 Eu, edges with 5 Eu and 1 Fe, and corners with 5 Eu and 3 Fe. Through its 4 O, Fe shares edges with 3 Eu, and corners with 7 Eu.", "The relaxed crystal is itself among the listed phases, one from the Materials Project, and the Materials Project or the COD lists a sample in its space group.", "Its Eu has a moment of about 6 μB, which marks it as trivalent, or nearly so. The real trivalent ion has no moment in its ground state, since its orbital moment, which is left out here, cancels its spin. r²SCAN+U also puts its one empty majority-spin 4f level at or just above the Fermi level, which closes any real gap or makes it far too narrow.", "Occupations of the d shells' natural orbitals, out of 1 for each spin, with U = 2.5 eV on Fe: Fe, majority 1.00 × 2, 0.99 × 3 and minority 0.24 × 2, 0.21, 0.12 × 2.", "The electrons with a U may settle in several states, and this is the lowest that a search found in this cell.", "The band gap is direct, at the zone-boundary point k = (0, 1, 0). Both edges of the gap belong to the majority spin. The conduction bands are as low at a point near k = (0, 1, 0.22), to within 0.01 eV. Here k is in the reciprocal axes of the conventional cell."]}, "run_times": {"relaxation_and_ground_state": ["r²SCAN+U single point, 9 runs (20 atoms, spin-polarised): from 14 s (16 k-points, light settings) to 45 s (48 k-points) on 4 vCPUs (AMD EPYC), summing to 5.2 min.", "r²SCAN+U single point, 55 runs (spin-polarised): from 14 s (20 atoms, 72 k-points, light settings) to 41 s (40 atoms, 64 k-points) on 16 vCPUs (AMD EPYC), summing to 20 min.", "r²SCAN+U search for the lowest filling of the orbitals, 2 runs (20 atoms, 8 k-points, spin-polarised, light settings): 40 s to 2.1 min each on 4 vCPUs (AMD EPYC).", "r²SCAN+U relaxation, 3 runs (spin-polarised, 5 steps): from 29 s (20 atoms, 72 k-points) to 46 s (40 atoms, 36 k-points) on 16 vCPUs (AMD EPYC), summing to 1.9 min.", "r²SCAN+U single point with band energies, 2 runs (20 atoms, 128 k-points, spin-polarised): 29 s (bands at 12 k-points) and 65 s (bands at 103 k-points) on 16 vCPUs (AMD EPYC).", "Together these used 6.7 vCPU-hours."]}}